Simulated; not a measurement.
{"formula": "FeF4", "space_group": "P2_12_12_1", "property": "band gap", "method": {"name": "HSE06, without phonons or spin–orbit coupling", "program": "dft", "known_error": "In our tests on 44 magnetic insulators of 3d metals, HSE06 missed the measured gap, mostly an edge of absorption, by 0.7 eV on average, and was usually too wide."}, "notes": ["The least direct gap is taken within one spin.", "HSE06's band edges were sought on its k-mesh, at points where the ground state's bands lie at or near their edges, and where its own levels pointed to a narrower gap. So a place that symmetry doesn't fix is usually taken from those bands, and is only rough.", "Excitations within a partly filled d shell can absorb light far below this gap.", "Coordinates of k are in the reciprocal axes of the conventional cell.", "The remaining notes are on the crystal's structure and ground state.", "r²SCAN+U can choose the wrong magnetic order, or give one to a crystal that really has none."], "caution": "The crystal's structure or ground state is in some doubt; see the notes after the results.", "structure": {"cell": {"a": 5.037, "b": 5.341, "c": 9.136}, "sites": [["Fe", "4a", 0.1577, 0.1281, 0.1305], ["F", "4a", 0.0672, 0.8835, 0.7406], ["F", "4a", 0.049, 0.4129, 0.2239], ["F", "4a", 0.1411, 0.6551, 0.4829], ["F", "4a", 0.2504, 0.1363, 0.5371]], "relaxed_in": "r²SCAN+U (U = 2.5 eV on Fe)", "starting_structure": "a calculated one from the Open Quantum Materials Database"}, "values": {"band_gap_eV": 3.15, "gap_type": "indirect, but nearly direct", "valence_top_at": "Γ", "conduction_bottom_at": "near k = (0.37, 0.01, 0)", "least_direct_gap_eV": 3.17, "least_direct_gap_at": "Γ", "sizes_of_the_largest_moments_within_atomic_spheres_μB": {"Fe": 3.2}}, "ground_state": {"method": "r²SCAN+U", "program": "dft", "energy_above_hull_meV_per_atom": 39, "band_gap_eV": 1.68, "magnetic_order": "ferromagnetic"}, "notes_on_the_results": {"notes": ["Both edges belong to the majority spin.", "The remaining notes are on the crystal's structure and ground state.", "The crystal's relaxation moved far from the starting structure.", "Another structure of this formula, one built by analogy with a form of RuF₄, in space group P2_1/c, lies 9 meV per atom below the crystal."]}, "run_times": {"this_property": ["HSE06 single point with band energies (20 atoms, 32 k-points, bands at 2 k-points, spin-polarised): 35 s on 16 vCPUs (AMD EPYC)."]}}